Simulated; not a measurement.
{"fragment": "N2H4", "formula": "H4N2", "covered_by": "NH*, 6 in the cell, or 5.9 a nm²", "face": "Ru(0001)", "about": "Part of a network of reactions for the thermal atomic layer deposition of Ru on itself. The slab was cut from the crystal at rev-vdW-DF2's lattice (a = 2.711, c = 4.276 Å), and is 6.4 Å thick, with its lowest 50% of atoms held. In rev-vdW-DF2's tests of this slab with Cl, CO and an adatom, a finer k-mesh than the energies' moved an energy of adsorption by up to 0.01 eV (0.5%), a wider cell (where the site was the same) by 0.01 eV (0.6%), and more held layers by 0.07 eV (3.3%), where the percentages are of those energies' mean size.", "method": "Plane-wave PAW DFT in our DFT code. rev-vdW-DF2 made the structures and vibrations, from starts that learned potentials proposed, and r²SCAN+rVV10, optB88-vdW and RPBE are single points on those structures. optB88-vdW is close kin to rev-vdW-DF2, so their agreement shows little. RPBE has no dispersion, so it binds large fragments too weakly, to the slab and to each other. A star marks what is adsorbed. Energies are electronic, with no zero-point energy unless they say so. PET-MAD ran with D3 dispersion. The slab is Ru64, with its lowest 32 atoms held, in a cell of 1.02 nm² by 22.5 Å, with a dipole correction. Its k-mesh is 2×2 shifted for structures and 3×3 shifted for energies, which are extrapolated from a Gaussian smearing of 0.2 eV. Each energy had a search for lower electronic states. rev-vdW-DF2's also tested for a magnet, and the other methods have spin only where it found one. In a bond or a structure the slab's atoms are marked (s) and the layer's (l), and z is from the slab's highest atom under the layer alone. Atoms count as bonded within 1.22 times the sum of their covalent radii plus 0.1 Å, and hollows of different stacking aren't told apart. Wavenumbers are with the slab held still, so by the reduced mass the stretch of a bond to one of its atoms is too low, by up to about half where that atom is much the lighter. The layer is held still too, so the stretch of a heavy atom's bond to one of its light atoms can be several times too low. The layer's copies are spectators, and whatever the equation names is added to them. Every structure has that same count, which stay whole on the slab but are arranged anew, and its energy is taken against the layer alone, as its own search arranged it, which needn't be the lowest way. What is added can squeeze the spectators into the rest of a small cell, which can cost more than on a wide face at this coverage. Only a metal atom that is added, bare or in a complex, may bond to spectators, and not if one of its ligands is their like. Any other bond to one counts as another species, and so as another step. Whether such a layer would form, or last at a process's temperature, isn't tested here.", "the_layer_alone_in_rev-vdW-DF2": {"copies_by_their_bonds": {"N to 3 Ru": 6}}, "known_errors": ["Against 9 binding energies of H, O and small molecules on Ru, Rh and Ir, derived from measurements, the mean absolute error was 0.33 eV (29% of the mean size) in rev-vdW-DF2, 0.49 (43%) in r²SCAN+rVV10, 0.33 (29%) in optB88-vdW and 0.29 (25%) in RPBE. In rev-vdW-DF2, all of them were too strong. RPBE's error is mostly that of NH₃ and two alkanes, which it binds too weakly or not at all. In rev-vdW-DF2, 7 differences between them of over 0.2 eV (0.61 on average) were 25% off, and 100% had the right sign. So rev-vdW-DF2 missed our pass mark (0.2 eV and 25%, with differences under 50% off and 85% right in sign). Trends between faces are barely tested. No measured case had a halogen, a precursor or a large ligand, or was on Mo or a compound.", "That check is of clean faces. Among spectators only two values were checked, water's binding among O on Ru and CO's barrier to burning among O on Rh (with 0.44 of a layer, against the measured 0.5), and the mean absolute error was 0.18 eV (20% of the mean size) in rev-vdW-DF2, 0.33 (37%) in r²SCAN+rVV10, 0.18 (21%) in optB88-vdW and 0.27 (30%) in RPBE. These are too few for a pass.", "A lower arrangement may exist. A fragment that is no step's reactant has seldom had such a start.", "Of 161 random states and tops on covered faces, a search twice as long from another seed found one lower by over 0.1 eV for 29 (18%), by 1.12 eV at most, and only a higher one for 25. It found one for 1 of the 2 that had none.", "In 14 random cases with no spin in the narrower cells, VASP's r²SCAN+rVV10 gave the saddles' heights over their two ends within 0.008 eV of this program's on average (1.0% of their mean size), and 0.04 eV at worst."], "search": "The learned potential PET-MAD relaxed 56 starts, and then 32 changes to the lowest. Another learned potential relaxed the lowest again. DFT relaxed 6 of the proposed structures. The given state is from one that was taken from the path of a step.", "reaction": "N2H4(g) → N2H4*", "its_energy_eV": {"covered": {"rev-vdW-DF2": -1.29, "r²SCAN+rVV10": -1.39, "optB88-vdW": -1.24, "RPBE": -0.3, "range": "1.09 eV, 103% of their mean size (0.15 eV without RPBE)", "signs": "agree"}, "clean": {"rev-vdW-DF2": -1.74, "r²SCAN+rVV10": -1.91, "optB88-vdW": -1.68, "RPBE": -0.78}}, "rise_from_the_clean_face_eV": {"rev-vdW-DF2": 0.44, "r²SCAN+rVV10": 0.52, "optB88-vdW": 0.44, "RPBE": 0.48, "range": "0.08 eV, 17% of their mean size (0.08 eV without RPBE)", "signs": "agree"}, "in_rev-vdW-DF2": {"bonded": "N to 1 Ru (×2)", "bonded_on_the_clean_face": "N to 1 Ru (×2)", "bonds_to_the_slab_Å": {"N1–Ru(s)": [2.2], "N4–Ru(s)": [2.21]}, "own_bonds_Å": {"N1–H2": 1.03, "N1–H3": 1.03, "N1–N4": 1.47, "N4–H5": 1.03, "N4–H6": 1.03}, "bader_charge_e": 0.13, "bader_charges_e": {"N1": -0.68, "H2": 0.39, "H3": 0.36, "N4": -0.69, "H5": 0.39, "H6": 0.36}, "work_function_eV": {"the_layer_alone": 3.56, "with_it": 2.68}, "wavenumbers_cm-1": "133 144 170 307 399 474 499 855 1000 1015 1115 1318 1502 1515 3204 3239 3325 3341", "to_the_nearest_spectators_Å": ["H2–N(l) 3.07", "N1–N(l) 3.42", "N1–N(l) 3.67"], "structure_Å": "N1 0.00 0.00 1.97; H2 -0.77 0.64 2.20; H3 0.77 0.10 2.65; N4 -0.53 -1.37 1.98; H5 0.25 -2.01 2.18; H6 -1.29 -1.47 2.66; Ru(s) 0.36 0.44 -0.16; Ru(s) -0.89 -1.84 -0.15; N(l) -3.63 1.19 1.21; N(l) 3.12 -1.14 1.16; N(l) 0.36 3.57 1.19"}, "run_times": ["a search for a fragment's layers with the learned potential PET-MAD (104 atoms): 1,012 s on 16 vCPUs (AMD EPYC).", "anneals by molecular dynamics, and relaxations with a learned potential, and not DFT (76 atoms): 72 s on one shared H100.", "relaxations with a learned potential, and not DFT, 2 runs (76 to 82 atoms): 1 s each on one shared H100.", "rev-vdW-DF2 relaxation of a slab in our DFT code, 10 runs (76 to 82 atoms): 35 to 402 s each on 16 vCPUs (AMD EPYC, Intel Xeon).", "rev-vdW-DF2 single point on a slab in our DFT code, with a search for lower electronic states, 3 runs (76 to 82 atoms): 16 to 482 s each on 16 vCPUs (AMD EPYC, Intel Xeon).", "a search for a fragment's poses with the learned potential PET-MAD (70 atoms): 143 s on 16 vCPUs (AMD EPYC).", "a search for a fragment's poses among spectators with the learned potential PET-MAD (82 atoms): 232 s on 16 vCPUs (AMD EPYC).", "r²SCAN+rVV10 single point on a slab in our DFT code, with a search for lower electronic states, 2 runs (76 to 82 atoms): 106 to 294 s each on 16 vCPUs (AMD EPYC, Intel Xeon).", "optB88-vdW single point on a slab in our DFT code, with a search for lower electronic states, 2 runs (76 to 82 atoms): 42 to 47 s each on 16 vCPUs (AMD EPYC).", "RPBE single point on a slab in our DFT code, with a search for lower electronic states, 2 runs (76 to 82 atoms): 30 to 36 s each on 16 vCPUs (AMD EPYC).", "rev-vdW-DF2 force constants of an adsorbate by finite differences in our DFT code (82 atoms): 516 s on 16 vCPUs (AMD EPYC)."]}